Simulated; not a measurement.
{"formula": "TiNi4P2", "space_group": "P4_2/mnm", "property": "magnetic ordering temperature, exchange couplings and magnons", "method": {"name": "r²SCAN linear response, with a classical Monte Carlo", "program": "The DFT code and UppASD 6.0.2"}, "notes": ["The spins are turned slightly, with all the electrons free to relax, and the energy is mapped on E = −Σ J e·e over pairs of unit vectors, so a positive J favours parallel spins.", "The Curie–Weiss temperature is much rougher than an ordering temperature, and can have the wrong sign where couplings compete.", "A coupling's neighbours are the number of such pairs that an atom of its first site has, on average."], "caution": "Some of these results are doubtful; see the notes after them.", "structure": {"cell": {"a": 6.785, "c": 3.506}, "sites": [["Ti", "2a", 0, 0, 0], ["Ni", "8i", 0.1694, 0.581, 0], ["P", "4f", 0.2778, 0.2778, 0]], "relaxed_in": "r²SCAN", "starting_structure": "a calculated one, made by putting other elements into a structure from the Materials Project or the Crystallography Open Database and relaxing it with the learned potential PET-OMat"}, "values": {"curie_temperature_K": 40, "mean_field_temperature_K": 50, "curie_weiss_temperature_K": 50, "model_keeps_the_order": true, "magnon_bandwidth_meV": 55, "mean_spins_with_what_they_induce_μB": {"Ti": 0.74}, "chief_couplings": [{"pair": "Ti–Ti", "distance_Å": 3.51, "neighbours": 2, "J_meV": 2.81}, {"pair": "Ti–Ti", "distance_Å": 5.11, "neighbours": 8, "J_meV": 0.48}, {"pair": "Ti–Ti", "distance_Å": 7.01, "neighbours": 2, "J_meV": 0.31}, {"pair": "Ti–Ti", "distance_Å": 7.12, "neighbours": 8, "J_meV": 0.17}, {"pair": "Ti–Ti", "distance_Å": 7.64, "neighbours": 8, "J_meV": 0.12}, {"pair": "Ti–Ti", "distance_Å": 9.6, "neighbours": 4, "J_meV": -0.15}, {"pair": "Ti–Ti", "distance_Å": 9.99, "neighbours": 8, "J_meV": -0.16}]}, "ground_state": {"method": "r²SCAN", "program": "dft", "energy_above_hull_meV_per_atom": 15, "magnetic_order": "ferromagnetic"}, "notes_on_the_results": {"notes": ["In this calculation it is a metal.", "All of one atom's couplings add up to: Ti +12.8 meV. The model fades them out between 12 and 24 Å, and each sum is of the faded ones, though the chief couplings are given whole.", "In the model this order is stable against every small turn, so no spiral, canting or other order lies lower.", "Moments this small change their size as they turn, which the model leaves out, so the temperatures may be wrong by a factor of two or more.", "The magnons are from linear spin-wave theory without anisotropy, and the stiffness D of ħω = Dq² is 200 meV Å², the geometric mean of three principal values that run from 110 to 270. That is an exchange stiffness A of 0.74 pJ/m. But the long waves depend too much on distant couplings for that to be given as a value. The higher magnons would be broadened by the electrons' spin flips. The model holds these small moments at a fixed size, so its magnons may be far off.", "The response is on a k-mesh of 686 points, with a smearing of 0.1 eV.", "A metal's distant couplings converge slowly. In our test on 142 metals of up to 16 atoms, by the force theorem, a k-mesh 1.5 times as fine, with the couplings faded out by 36 Å, changed the mean-field temperature by a median 1%. It changed those stiffnesses and magnon speeds that we would give as values by a median 3%, and one in ten by over 14%, and it reversed the order's stability against small turns in 9 of the metals.", "The remaining notes are on the crystal's structure and ground state.", "DFT often gives a metal weak moments that the real one lacks, so this one's may not be real."]}, "run_times": {"this_property": ["r²SCAN single point (14 atoms, 90 k-points, spin-polarised, light settings): 12 s on 4 vCPUs (AMD EPYC).", "r²SCAN single point with exchange couplings (14 atoms, 686 k-points, spin-polarised): 7.0 min on 16 vCPUs (Intel Xeon).", "UppASD, classical Heisenberg Monte Carlo temperature scan with the model's ground state and spin waves (2 spins and 704 couplings per cell, supercells of some thousands of spins): 5.8 min on 2 vCPUs (AMD EPYC).", "Together these used 2.1 vCPU-hours."]}}